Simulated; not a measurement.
{"formula": "Ba2ScGaSe5", "space_group": "Cmc2_1", "property": "Bader charges", "method": {"name": "r²SCAN+rVV10, with Bader's analysis of the density", "program": "our DFT code", "known_error": "In our tests on over 100 crystals, our DFT code's and VASP's mean charges of an element differed by 0.01 e in the median, and by about 0.3 e at most, in perchlorates, where our DFT code's match a calculation with all the electrons."}, "notes": ["Sites are numbered by element in the order of the structure's list, and are given only where an element's atoms differ by 0.05 e or more.", "A Bader charge is not an oxidation state: in a salt it's usually smaller, and in an alloy it also counts how the atoms share the space.", "Our own script averages the atoms' charges, and gives any maximum of the density on a bond between two like atoms of a non-metal or metalloid to those atoms.", "The remaining notes are on the crystal's structure and ground state.", "The gap in r²SCAN+rVV10 is typically 20 to 30% too narrow, by our tests."], "values": {"mean_charges_e": {"Ba": 1.45, "Sc": 1.81, "Ga": 1.05, "Se": -1.15}, "charges_of_unlike_sites_e": {"Se1": -0.91, "Se2": -1.28, "Se3": -1.19, "Se4": -1.29, "Se5": -1.08}, "mean_basin_volumes_Å3": {"Ba": 26.5, "Sc": 11.1, "Ga": 14.6, "Se": 34.5}}, "structure": {"cell": {"a": 4.107, "b": 18.608, "c": 13.159}, "sites": [["Ba", "4a", 0, 0.1216, 0], ["Ba", "4a", 0, 0.131, 0.3673], ["Sc", "4a", 0, 0.2073, 0.6631], ["Ga", "4a", 0, 0.4395, 0.2556], ["Se", "4a", 0, 0.05, 0.6501], ["Se", "4a", 0, 0.296, 0.0307], ["Se", "4a", 0, 0.3122, 0.3079], ["Se", "4a", 0, 0.3459, 0.6813], ["Se", "4a", 0, 0.5008, 0.4118]], "relaxed_in": "r²SCAN+rVV10", "starting_structure": "a calculated one from the Alexandria database"}, "ground_state": {"method": "r²SCAN+rVV10", "program": "our DFT code", "energy_above_hull_meV_per_atom": 4, "magnetic_order": "none"}, "run_times": {"this_property": ["Our DFT code, r²SCAN+rVV10 single point with Bader charges (18 atoms, 80 k-points): 43 s on 16 vCPUs (AMD EPYC)."]}}